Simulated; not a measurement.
{"formula": "Y2IrPd", "space_group": "P4/mmm", "property": "electric field gradients and quadrupole couplings", "method": {"name": "r²SCAN", "program": "our DFT code", "known_error": "These runs use's own PAW data, which differ from the ground state's."}, "notes": ["The gradients are for atoms at rest. Vzz is the tensor's principal value of largest size. A coupling is the size of eQVzz/h, for the isotope's tabulated quadrupole moment Q (Stone, IAEA, INDC(NDS)-0833, 2021).", "Spin–orbit coupling is left out, which can move the gradients at and beside Ir. In our tests it moved some heavy elements' by next to nothing, and Bi's in Bi₂Se₃ by over half."], "caution": "Some of these results are doubtful; see the notes after them.", "values": {"sites": {"Y": {"Vzz_1e21_V_per_m2": -3.53, "asymmetry": 0.81}, "Ir": {"Vzz_1e21_V_per_m2": -4.0, "asymmetry": 0.0, "Vzz_axis": "along c", "isotope": "191Ir", "quadrupole_coupling_size_MHz": 78.9, "highest_NQR_line_MHz": 39.4}, "Pd": {"Vzz_1e21_V_per_m2": 1.11, "asymmetry": 0.0, "isotope": "105Pd", "quadrupole_coupling_size_MHz": 17.8, "highest_NQR_line_MHz": 5.33}}}, "structure": {"cell": {"a": 4.902, "c": 3.423}, "sites": [["Y", "2e", 0, 0.5, 0.5], ["Ir", "1a", 0, 0, 0], ["Pd", "1c", 0.5, 0.5, 0]], "relaxed_in": "r²SCAN", "starting_structure": "a calculated one from the Open Quantum Materials Database"}, "ground_state": {"method": "r²SCAN", "program": "our DFT code", "energy_above_hull_meV_per_atom": 21, "magnetic_order": "none"}, "notes_on_the_results": {"notes": ["By Löwdin's projections in our DFT code, Ir's d orbitals hold 8.16 electrons, and dxy + dx²−y² − (dxz + dyz)/2 − dz² is +0.03, with z along the axis of Vzz. These counts move charge from anions to cations, so they compare only between sites with like neighbours, and to about 0.03 electron. A positive imbalance makes Vzz more positive, but uneven p orbitals, which aren't counted, often outweigh it.", "The gradient at Pd is what is left of large parts that cancel. In our repeats of gradients over 0.3 × 10²¹ V/m² that passed our other checks, our DFT code's and VASP's sizes differed by over a quarter at 3 of 36 sites of Pd.", "The gradient at Ir is less sure than the known error says.", "At Y and Pd, a coarser mesh of k-points may change the gradient by up to a quarter, or by 0.04 × 10²¹ V/m² where it is small.", "Where the asymmetry is near 1, Vzz's sign and axis say little.", "The remaining notes are on the crystal's structure and ground state.", "The crystal lies 21 meV per atom above another structure of this formula, one from the Materials Project in space group Fm-3m."]}, "run_times": {"this_property": ["Our DFT code, r²SCAN single point with electric field gradients (4 atoms, 11,776 k-points): 1.9 min on 4 vCPUs (Intel Xeon).", "Our DFT code, r²SCAN single point with electric field gradients on a coarser k-mesh as a check (4 atoms, 4,608 k-points): 46 s on 4 vCPUs (Intel Xeon).", "Our DFT code, r²SCAN single point (4 atoms, 2,560 k-points): 32 s on 4 vCPUs (Intel Xeon).", "Together these used 13 vCPU-minutes."]}}